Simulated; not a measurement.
{"formula": "BaCu2GeSe4", "space_group": "P3_121", "property": "large polarons", "method": {"name": "r²SCAN+rVV10, by Fröhlich's model and Feynman's solution of it, from the band masses, the Born charges and the vibrations at Γ, with the response to a field in r²SCAN", "program": "dft", "known_error": "In our tests on six simple semiconductors and halides, the electrons' coupling lay within 20% of the value that follows from measurements in five (listed by Devreese, arXiv:cond-mat/0004497) and was half of it in CuCl (whose measured phonon we took from memory), and holes, edges of d or f bands and compounds of Pb, Bi or Po weren't tested."}, "notes": ["Spin–orbit coupling is left out. Where an edge is made of the levels of Se, other than s levels, it can change that carrier's mass severalfold, and the other values change with the mass.", "Masses are in electron masses, at the polar phonons' energy from each band edge, and α is the Fröhlich coupling. The model leaves out short-range forces, which can trap a carrier whatever its α.", "Here k is in the reciprocal vectors of the cell that is given.", "The remaining notes are on the crystal's structure and ground state.", "r²SCAN+rVV10 puts Cu's and Ag's filled d levels too high, so such a compound's gap is typically 0.6 to 1.1 eV too narrow, and can close."], "caution": "Some of these results are doubtful; see the notes after them.", "structure": {"cell": {"a": 6.493, "c": 16.159}, "sites": [["Ba", "3a", 0.4508, 0, "1/3"], ["Cu", "6c", 0.0752, 0.4289, 0.4217], ["Ge", "3b", 0.2866, 0, "5/6"], ["Se", "6c", 0.0372, 0.5317, 0.0517], ["Se", "6c", 0.1054, 0.7706, 0.4965]], "relaxed_in": "r²SCAN+rVV10", "starting_structure": "a calculated one from the Materials Project"}, "values": {"electron_frohlich_coupling": 0.285, "electron_polaron_binding_meV": 5.8, "electron_polaron_mass_m_e": 0.13, "hole_frohlich_coupling": 0.622, "hole_polaron_binding_meV": 13, "hole_polaron_mass_m_e": 0.84, "mean_longitudinal_polar_phonon_meV": 20}, "ground_state": {"method": "r²SCAN+rVV10", "program": "dft", "energy_above_hull_meV_per_atom": 10, "magnetic_order": "none"}, "notes_on_the_results": {"notes": ["ε∞ is 8.69 and ε₀ is 11.8, and 1/ε∞ − 1/ε₀, as a mean over directions, is 0.0306. The longitudinal polar modes that screen most lie between 11 and 35 meV. One mean stands for them only roughly.", "Electrons, at Γ: the conductivity mass is 0.13, and α uses ⟨√m⟩² = 0.12. Summed over the polar modes, α is 0.28, and with a mean phonon of 20 meV the length √(ħ/2mω) is 39.2 Å. The polaron is bound by 5.8 meV, and its mass is 0.13. Another valley at K, 0.13 eV further from the gap, is left out.", "Holes, at a point near k = (0, 0, 0.11): the conductivity mass is 0.74, and α uses ⟨√m⟩² = 0.58, over 2 bands. Summed over the polar modes, α is 0.62, and with a mean phonon of 20 meV the length √(ħ/2mω) is 17.9 Å. The polaron is bound by 12.7 meV, and its mass is 0.84. With the band's anisotropy, the coupling adds to the polaron's mass, to first order, as α = 0.69 would in a round band. By direction and band, the masses run from about 0.20 to 1.6 or more, so one mass stands for them only roughly.", "Each band within 0.12 eV of an edge is calculated out to 0.4 Å⁻¹ from it, and interpolated smoothly between the calculated directions. The conductivity mass is from the carriers' mean squared speed in those bands, by Boltzmann's weights. Their kT is set to two fifths of the phonons' energy, so that a parabolic band's current would be carried at that energy.", "For the coupling and the range of masses, a band is taken as a parabola in each direction, which understates α and the polaron's mass where it flattens further out. Where it doesn't reach the phonons' energy, the parabola is fitted where it comes nearest to that, and is rough. In the coupling, a split-off band counts by its Boltzmann factor at 300 K, or is left out if it's over 0.04 eV away and flat in some direction. A polaron's mass is the conductivity mass times the factor that Feynman's whole solution gives for the ellipsoid that best fits its band.", "With so narrow a calculated gap, ε∞ and a light band's mass can be far off, and the polarons' values with them."]}, "run_times": {"this_property": ["r²SCAN+rVV10 finite-difference Γ-point phonons with their ground state (24 atoms, 50 k-points): 19 s on one H100 GPU.", "r²SCAN DFPT permittivity and Born charges with their ground state (24 atoms, 50 k-points, 147-point k-mesh for the density and further k-points of its own for the field's response): 13 s on one H100 GPU.", "r²SCAN+rVV10 single point with band energies, 6 runs (24 atoms, 50 k-points): from 12 s (bands at 3 k-points) to 58 s (bands at 71 k-points) on 16 vCPUs (AMD EPYC), summing to 2.5 min.", "Together these used 41 vCPU-minutes and 32 s of an H100."]}}